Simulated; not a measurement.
{"formula": "TiCu4Zn", "space_group": "Pmmm", "property": "optical response and colour of a metal", "method": {"name": "r²SCAN", "program": "dft", "known_error": "In our tests on 21 metals, its reflectance near 633 nm missed the measured one by 4 percentage points in the median, but by 19 to 28 in copper, TiN and AuAl₂, and in an earlier test by 38 in VN."}, "notes": ["The spectrum is that of independent particles, without local fields or spin–orbit coupling. The free electrons' damping isn't calculated, but taken as 0.1 eV. The transitions between bands are smeared by 0.1 eV, and their lifetimes, which would smooth peaks and dips, are left out.", "A reflectance is a flat surface's at normal incidence, and the colour is that of its mirror reflection in daylight. They and ε are means over polarisations. The film is free-standing and has that mean ε, and the sunlight is AM1.5G. The sphere is far smaller than the wavelength, and a value for a range is a mean over photon energy. The dip is the lowest clear local minimum from 390 to 750 nm, and its place is only rough.", "r²SCAN puts the filled d bands of Cu too high, so any transitions from them begin too low, in a true metal by some tenths of an eV.", "The lowest plasmon is taken as the first energy at which ε₁ rises through zero with an ε₂ under 2, or under 5 if that zero is sharp. The strongest peak of energy loss can lie far higher. Over 8 eV ε₁ often grazes zero, so the plasmon can be many eV wide, and another zero could have counted. Its energy hasn't been tested against measurement."], "structure": {"cell": {"a": 2.61, "b": 3.614, "c": 8.019}, "sites": [["Ti", "1a", 0, 0, 0], ["Cu", "2q", 0, 0, 0.3346], ["Cu", "2t", 0.5, 0.5, 0.1777], ["Zn", "1h", 0.5, 0.5, 0.5]], "relaxed_in": "r²SCAN", "starting_structure": "a calculated one from the Alexandria database"}, "values": {"unscreened_plasma_energy_of_free_electrons_eV": 5.63, "least_unscreened_plasma_energy_over_polarisations_eV": 4.74, "polarisation_of_plasmon_and_onset": "along a", "lowest_plasmon_eV": 12.76, "interband_onset_eV": null, "reflectance_percent": {"450 nm": 49, "550 nm": 60, "633 nm": 64, "650 nm": 65}, "permittivity_at_633_nm": {"ε1": -9.3, "ε2": 17}, "dip_in_reflectance": {"wavelength_nm": 420, "reflectance_percent": 47}, "interband_ε2": {"0.5 eV": 73, "0.75 eV": 49, "1 eV": 40, "1.25 eV": 39, "1.5 eV": 29, "2 eV": 17, "3 eV": 13, "5 eV": 7.3}, "plasmonic_quality_−ε1/ε2_at_633_nm": 0.53, "colour_CIELAB": {"L*": 82, "a*": 0, "b*": 10, "C*": 10}, "sunlight_absorbed_by_an_opaque_piece_percent": 33, "daylight_through_a_10_nm_film_percent": 27, "width_of_hyperbolic_range_eV": 0.0, "absorption_of_a_small_sphere_in_water_um2_per_um3": {"400 to 700 nm": 18, "700 to 1350 nm": 3.8}, "mean_interband_ε2_from_800_to_2500_nm": 43}, "ground_state": {"method": "r²SCAN", "program": "dft", "energy_above_hull_meV_per_atom": 59, "magnetic_order": "none"}, "notes_on_the_results": {"notes": ["The free electrons' plasma energy is 5.63 eV (6.4 along a, 5.6 along b and 4.7 along c). The plasmon is given for light polarised along a, where the crystal conducts best. That polarisation's ε₁ first rises through zero at 3.01 eV, but with an ε₂ of 13 that is too damped to count as a plasmon. The lowest zero that is sharp, or has little loss, is the plasmon at 12.76 eV.", "Up to 8 eV, the mean ε₂ of the transitions between bands has a local peak of 15 at 3.3 eV. For light polarised along a, the ε₂ of the transitions between bands is already over 1 at 0.3 eV, the lowest energy that is looked at, so no onset is given. A clear window, in which it stays under 1 just above the plasmon, is looked for only where the plasmon lies under 5 eV.", "At 633 nm, depending on the polarisation, it reflects 69% along a, 60% along b and 64% along c, a contrast of 10 points by the unrounded values.", "The absorption of a small sphere of it in water has no strong, clear peak between 0.5 and 5 eV, but rises to 69 μm² per μm³ by 5 eV. The sphere's plasmon needs ε₁ near −3.5 and a small ε₂.", "From 3.00 eV to 3.23 eV, ε₁ is negative for one polarisation and positive for another. But to count as hyperbolic it has to be larger in size than ε₂ in both, and no such range is 0.05 eV wide. Within that stretch it comes nearest at 3.12 eV, where ε is 0.81 + 14i along a, 0.78 + 12i along b and −4.2 + 16i along c."]}, "run_times": {"this_property": ["r²SCAN single point with independent-particle optics (6 atoms, 792 k-points, 396-point k-mesh for the optics, 83 bands, k·p interpolation between the k-points): 79 s on 4 vCPUs (AMD EPYC)."]}}